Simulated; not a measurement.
{"formula": "CaAg6Cl8", "space_group": "P-3", "property": "spin–orbit splittings at the band edges", "method": {"name": "r²SCAN with spin–orbit coupling", "program": "dft", "known_error": "In our tests on 11 semiconductors with no atom heavier than tellurium, r²SCAN's split-off energies were typically 5% under the measured ones (in Carrier and Wei, arXiv:cond-mat/0403409), while its gaps are usually too narrow, and its spin splittings have had only one test against measurement (Sakano et al., arXiv:1205.3005)."}, "notes": ["The bands, and so the gap, were made self-consistent with spin–orbit coupling, with no atom moved.", "The crystal has an inversion, which with time reversal keeps every level twofold, so no band's spins are split.", "Coordinates of k are in the reciprocal axes of the conventional cell.", "The remaining notes are on the crystal's structure and ground state.", "r²SCAN+rVV10 puts Cu's and Ag's filled d levels too high, so such a compound's gap is typically 1 to 2 eV too narrow, and can close."], "caution": "The crystal's structure or ground state is in some doubt; see the notes after the results.", "values": {"r²SCAN_gap_without_the_coupling_eV": 2.28, "r²SCAN_gap_with_the_coupling_eV": 2.19, "valence_top_at": "near k = (0, 0, 0.42)", "conduction_bottom_at": "Γ", "valence_spin_splitting_meV": 0, "valence_spin_splitting_coefficient_α_eV_Å": 0, "conduction_spin_splitting_meV": 0, "conduction_spin_splitting_coefficient_α_eV_Å": 0}, "structure": {"cell": {"a": 8.455, "c": 5.451}, "sites": [["Ag", "6g", -0.0012, 0.4243, 0.2495], ["Ca", "1a", 0, 0, 0], ["Cl", "2d", "1/3", "2/3", 0.2568], ["Cl", "6g", 0.09, 0.315, 0.7486]], "relaxed_in": "r²SCAN+rVV10", "starting_structure": "a calculated one from the Alexandria database"}, "ground_state": {"method": "r²SCAN+rVV10", "program": "dft", "energy_above_hull_meV_per_atom": 51, "magnetic_order": "none"}, "notes_on_the_results": {"notes": ["Without the coupling, neither edge is a threefold level that lies clear of the other bands, so no split-off energy is given.", "The remaining notes are on the crystal's structure and ground state.", "The crystal's relaxation moved far from the starting structure."]}, "run_times": {"this_property": ["r²SCAN single point, 2 runs (15 atoms): 13 s (36 k-points) and 33 s (144 k-points) on 4 vCPUs (Intel Xeon).", "r²SCAN single point with band energies (15 atoms, 36 k-points, bands at 50 k-points): 11 s on 16 vCPUs (Intel Xeon).", "r²SCAN single point with band energies (15 atoms, 36 k-points, bands at 10 k-points): 22 s on 4 vCPUs (Intel Xeon).", "r²SCAN+SOC single point with band energies (15 atoms, 36 k-points, with a search for the band edges over many further k-points): 10 s on 16 vCPUs (AMD EPYC).", "Together these used 10 vCPU-minutes."]}}